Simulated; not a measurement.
{"formula": "Gd2Pd2Cd", "space_group": "P4/mbm", "property": "electric field gradients and quadrupole couplings", "method": {"name": "r²SCAN", "program": "our DFT code", "known_error": "In our tests on 74 crystals, none a known magnet or with a U, 83 quadrupole couplings lay typically 10% from the measured ones, but small ones can be far off, and in four salts with nearly degenerate d orbitals Fe's Mössbauer splittings were mostly 1.6 to 3 times too large."}, "notes": ["The gradients are for atoms at rest. Vzz is the tensor's principal value of largest size. A coupling is the size of eQVzz/h, for the isotope's tabulated quadrupole moment Q (Stone, IAEA, INDC(NDS)-0833, 2021).", "Spin–orbit coupling is left out, which can move the gradients at and beside Gd. In our tests it moved some heavy elements' by next to nothing, and Bi's in Bi₂Se₃ by over half.", "The gradient at Pd is what is left of large parts that cancel. In our repeats of gradients over 0.3 × 10²¹ V/m² that passed our other checks, our DFT code's and VASP's sizes differed by over a quarter at 3 of 36 sites of Pd and 12 of 55 of Pt.", "The gradient at Gd is less sure than the known error says: in our tests on three metals, Gd's was 0.4 to 1.6 times the measured one.", "The gradients are those of the magnetic state, whose order, uneven filling of the orbitals or slight distortion can give a site a gradient or an asymmetry that the structure's symmetry forbids. Where it makes a site's atoms differ, the largest is given. An NQR line leaves out the hyperfine field of that order, which would split it.", "The remaining notes are on the crystal's structure and ground state.", "r²SCAN can choose the wrong magnetic order in a metal."], "caution": "Some of these results are doubtful; see the notes after them.", "structure": {"cell": {"a": 7.688, "c": 3.787}, "sites": [["Gd", "4g", 0.1733, 0.6733, 0], ["Pd", "4h", 0.3716, 0.8716, 0.5], ["Cd", "2b", 0, 0, 0.5]], "relaxed_in": "r²SCAN", "starting_structure": "a calculated one from the Materials Project"}, "values": {"sites": {"Gd": {"Vzz_1e21_V_per_m2": 6.08, "asymmetry": 0.03, "Vzz_axis": "at right angles to c", "isotope": "155Gd", "quadrupole_coupling_size_MHz": 187, "highest_NQR_line_MHz": 93.3}, "Pd": {"Vzz_1e21_V_per_m2": 9.29, "asymmetry": 0.54, "isotope": "105Pd", "quadrupole_coupling_size_MHz": 148, "highest_NQR_line_MHz": 42.3}, "Cd": {"Vzz_1e21_V_per_m2": 7.29, "asymmetry": 0.05}}}, "ground_state": {"method": "r²SCAN", "program": "our DFT code", "energy_above_hull_meV_per_atom": 0, "magnetic_order": "antiferromagnetic"}, "notes_on_the_results": {"notes": ["Among the atoms of Gd, Vzz lies along 2 different directions.", "At Pd and Cd, a coarser mesh of k-points may change the gradient by up to a quarter, or by 0.04 × 10²¹ V/m² where it is small."]}, "run_times": {"this_property": ["Our DFT code, r²SCAN single point with electric field gradients, 2 runs (20 atoms, spin-polarised): 58 s (200 k-points) and 2.5 min (432 k-points) on 16 vCPUs (AMD EPYC)."]}}